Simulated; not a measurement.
{"formula": "In2(CN2)3", "space_group": "R-3c", "property": "point defect", "of": {"defect": "interstitial In"}, "method": {"name": "r²SCAN supercell at one k-point, searched from several starting structures in PBEsol, relaxed in VASP, given its energies by single points in our DFT code, corrected for its size, and set against HSE06's band edges", "program": "VASP 6.6.1 for the supercells' structures, with our DFT code for their energies, our DFT code for the band edges and the permittivity, and pydefect 0.10.1 for the correction", "known_error": "This sort of defect wasn't checked systematically, but donors' levels deeper than 0.1 eV were 0.4 eV from measured ones on average, and anion vacancies' 0.6 eV; formation energies were 0.5 eV off for Schottky and Frenkel pairs, nearly all in halides, and a like calculation of neutral oxygen vacancies was 0.8 eV off. All those tests but the oxygen vacancies' had VASP's energies for the supercells, and not our DFT code's. The cells weren't relaxed again in our DFT code, which would usually change the energies only slightly. A capture's relaxation and emission peak are more sensitive to that."}, "notes": ["Charges from +3 to +1 were calculated, in a supercell of 66 atoms whose images lie 10.3 Å apart. There, at one mean-value k-point, away from Γ, VASP relaxed eight defect structures with PBEsol, and then, with r²SCAN, the best at each charge that the defect held. A relaxation stops, often at its first step in the second functional, once it is predicted to gain under 4 meV more in the first or 8 meV in the second, and that gain is counted. One that runs out of steps may have up to 50 meV left. The size correction (after Kumagai and Oba) uses a static permittivity of 6.3 to 14.2 by axis.", "The remaining notes are on the crystal's structure and ground state.", "The gap in r²SCAN is typically 20 to 30% too narrow, by our tests."], "caution": "Some of these results are doubtful; see the notes after them.", "values": {"host_band_gap_eV": 3.37, "stable_charges": [3, 1], "further_charges_may_be_stable": true, "transition_levels": [{"charges": "+3/+1", "above_valence_band_eV": 1.6, "below_conduction_band_eV": 1.77}], "formation_energy_with_fermi_level_at_valence_band_top_eV": {"+3": -4.28, "+2": -2.46, "+1": -1.08}, "formation_energy_with_fermi_level_in_mid_gap_eV": 0.6, "growth_for_these_energies": {"chemical_potentials_from_elements_at_0_K_eV": {"In": -0.18}, "in_equilibrium_with": ["elemental C", "solid InN from the Materials Project"]}, "capture_of_a_carrier": {"charge_before": 2, "captures": "hole", "zero_phonon_line_eV": 1.81, "relaxation_energy_eV": 0.95, "mean_phonon_energy_meV": 62, "huang_rhys_factor": 15.5, "classical_barrier_to_nonradiative_capture_eV": 0.19, "emission_peak_if_radiative_eV": 0.86, "emission_width_at_300_K_eV": 0.63}}, "structure": {"cell": {"a": 6.094, "c": 28.914}, "sites": [["In", "12c", 0, 0, 0.1638], ["C", "18e", 0.303, 0, 0.25], ["N", "36f", 0.0047, 0.3987, 0.9574]], "relaxed_in": "r²SCAN", "starting_structure": "a calculated one from the Alexandria database"}, "ground_state": {"method": "r²SCAN", "program": "our DFT code", "energy_above_hull_meV_per_atom": 0, "magnetic_order": "none"}, "notes_on_the_results": {"notes": ["Aligned by the mean electrostatic potential, HSE06's valence-band top lies 0.48 eV below r²SCAN's, and its conduction-band bottom 0.25 eV above r²SCAN's, whose gap is 2.64 eV with the supercell's settings. Unless it is said below, a deep level stays put while those edges move, so its depth changes by that edge's shift.", "The formation energies and levels are from single points in our DFT code with r²SCAN, at the same k-point, on the structures that VASP relaxed: the perfect cell's and the defect's at charges of +3, +2 and +1. The elements' energies are our DFT code's too, as the chemical potentials are. The structures, the spins, the orbitals that decide which states count, the band masses and the relaxation that follows a capture are VASP's. So are r²SCAN's own gap and band edges above, and the energy by which the perfect crystal traps a carrier, which therefore compares only roughly with the energies here.", "The level (+3/+1) takes more than one electron at once (negative U), and there the charge +2 lies 0.21 eV higher. It isn't known whether the defect can turn negative.", "At a charge of +3, it has 6 N at 2.29 Å. At a charge of +1, it has 6 N at 2.73 Å and 6 C at 3.28 Å.", "By these energies the crystal can't form from N₂ at 1000 K and 1 bar (−1.03 eV for N), so the growth that needs the least of that gas is taken, whether or not it is the best. From its element at 0 K, whatever else that would form, it costs 0.18 eV less.", "At a charge of +2 the defect can capture a hole from the valence-band top, which frees 1.81 eV. The atoms then move, by 2.1 amu^½ Å in mass-weighted distance, and give 0.95 eV to phonons, so the emission peaks at 0.86 eV. Of that relaxation, 0.36 eV is the correction for the cell's size, mostly for the ions' polarisation beyond it. The motion and its forces are only those within the cell. By the forces that set off that motion, the phonons' mean energy is 62 meV, and so the Huang–Rhys factor is 15. That makes the band 0.57 eV wide at half its height in the cold, and 0.63 eV at 300 K. The two states' parabolas cross 0.19 eV up, which is the classical barrier to capture without light. Any error in HSE06's gap passes into these energies. This capture is at the level (+3/+2), 1.81 eV above the valence-band top and 1.55 eV below the conduction-band bottom. That isn't among the levels above, since the state at a charge of +2 misses being stable by 0.21 eV where it comes nearest. In that state, with one unpaired electron and 43% of the atoms' spin on one In, it has 6 N at 2.44 Å. Stiff modes rule the phonons' mean energy, so the Huang–Rhys factor is a lower bound. The hole is taken from its band's edge, though by this method it first traps itself in this crystal, by 0.27 eV, which would lower the zero-phonon line by as much. In our tests in GaN, this method's emission peaks were 0.15 to 0.9 eV too low.", "These further numbers aren't settled. With a calculated band mass of 0.78 free-electron masses, a hydrogen-like model would bind the electron at a charge of 0 by roughly 0.16 eV.", "No charge more negative than +1 was calculated. The defect may rearrange again to take more carriers, so which of those are stable isn't known.", "These numbers aren't settled, and are only for information. With the Fermi level at the valence-band top, the formation energy came out at 2.13 eV or less at a charge of 0. A bound isn't a run's energy, but that of the next charge with a weakly bound carrier added.", "With the Fermi level less than 1.43 eV above the valence-band top its energy is below zero, so it would form until it had pushed the Fermi level back.", "The size correction reaches 2.6 eV, so the energy at a charge of +3 is less sure. Each charge's spin was chosen at a k-point that splits degenerate levels, and in PBEsol unless another came close there, so a higher one may be the true one. Only its likeliest places were calculated, so a lower one may have been missed. Only the nearest neighbours are listed, so longer bonds may be left out. HSE06 often makes so wide a gap too narrow, by a few tenths of an eV or, in the widest, by over 2 eV, so levels may lie further from one edge or both than is given, and one just inside the true gap may be missed. The edges' error also passes into the formation energies of charged states, and of those with a shallow or localised carrier."]}, "run_times": {"this_property": ["Our DFT code, r²SCAN single point (22 atoms, 32 k-points): 6 s on 4 vCPUs (Intel Xeon Platinum 8375C).", "Our DFT code, HSE06 single point with band energies (22 atoms, 32 k-points, bands at 1 k-point): 28 s on 16 vCPUs (AMD EPYC).", "Our DFT code, r²SCAN single point with band energies (22 atoms, 64 k-points, bands at 4 k-points): 2 s on one H100 GPU.", "Our DFT code, r²SCAN DFPT Γ-point phonons, permittivity and Born charges with their ground state (22 atoms, 49 k-points, further k-points of its own for the field's response): 2.1 min on 4 vCPUs (AMD EPYC).", "pydefect, finite-size charge corrections, 13 runs: 2 to 3 s each on 4 vCPUs, summing to 28 s.", "Our DFT code, r²SCAN single point, 4 runs (1 k-point): from 18 s (66 atoms) to 64 s (67 atoms, spin-polarised, charged cell) on 4 vCPUs (Intel Xeon), summing to 2.3 min.", "Its runs, timed or not, include those on the perfect crystal, and any on an element, but not those behind its hull of competing phases."]}}